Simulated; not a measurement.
{"formula": "Co3Cu", "space_group": "R-3m", "property": "magnetocrystalline anisotropy and orbital moments", "method": {"name": "r²SCAN with spin–orbit coupling, in the projected form, by second variation, summed by tetrahedra", "program": "dft", "known_error": "On 20 ferromagnetic metals in our tests, given their measured structures and orders, it had the measured easy direction for 16 and the anisotropy constant within a factor of two for 10, but another order can reverse its sign. r²SCAN has no unique form for spins that can tilt. On 60 random magnets with small cells, in the DFT code but with smearing, older PAW data and coarser k-meshes, the spin–orbit part in its multicollinear form, which we trust less, differed from the projected form's by a median of 21%, and had the other sign for 6. In the projected form, second variation came within 10% of self-consistent runs for 56 of the 58 of those that had both."}, "notes": ["The anisotropy field is 2K/M, the magnetic hardness is √(K/μ₀M²), and the bound on the energy product is for a coercivity as large as that field.", "The anisotropy is for 0 K, and includes the dipolar energy. We haven't tested the orbital moments against measurements.", "An element's sites are numbered as they come in the structure.", "The remaining notes are on the crystal's structure and ground state.", "r²SCAN puts the magnetic metals Cr, Fe and Co too low in energy beside many of their compounds, so one that has been made can seem unstable, most of all where that element is among its competing phases.", "r²SCAN can give a metal moments that are too large, or that the real one lacks, and can choose the wrong order."], "structure": {"cell": {"a": 2.478, "c": 24.714}, "sites": [["Co", "3a", 0, 0, 0], ["Co", "6c", 0, 0, 0.252], ["Cu", "3b", 0, 0, 0.5]], "relaxed_in": "r²SCAN", "starting_structure": "a calculated one from the Alexandria database"}, "values": {"anisotropy_constant_MJ_per_m3": 0.097, "anisotropy_energy_meV_per_magnetic_atom": 0.0089, "easy_axis": "c", "direction_is_clear_of_the_k_point_error": true, "anisotropy_field_T": 0.17, "magnetic_hardness_parameter": 0.25, "bound_on_the_energy_product_kJ_per_m3": 171, "spin_magnetisation_T": 1.42, "orbital_moments_μB": {"spins along c": {"Co1": 0.079, "Co2": 0.077}, "spins along a": {"Co1": 0.073, "Co2": 0.084}}}, "ground_state": {"method": "r²SCAN", "program": "dft", "energy_above_hull_meV_per_atom": 71, "magnetic_order": "ferromagnetic"}, "notes_on_the_results": {"notes": ["Spin–orbit coupling is added to the collinear state by second variation. In r²SCAN the spin moments within atomic spheres are Co1 1.90, Co2 1.90 μB.", "The easy axis is c. Spins at right angles to it, along a, cost 0.0089 meV per magnetic atom more, so K = 0.097 MJ/m³, to within about 0.047 from the k-points and how they are summed.", "In meV per magnetic atom, the energy along a less that along c is made of +0.0382 from spin–orbit coupling in second variation with smearing, −0.0043 from removing the smearing and −0.0250 from the dipolar fields between the atoms (without a sample's shape). Half the change in each element's spin–orbit energy is Co +0.0223, Cu +0.0163. That splits what two elements cause together equally between them, and would add up to the first part if second order were exact.", "Orbital moments are means over a site's atoms, projected on orthogonalised (Löwdin) atomic orbitals, in second variation, and positive where parallel to the atom's spin.", "The dipolar part is summed over the spin density of the run without spin–orbit coupling. It leaves out each atom's field on itself, taking an atom to be all the points that lie nearest to it. With touching spheres as the atoms, it would be −0.0246 meV per magnetic atom, in place of −0.0250.", "In its projected form, r²SCAN sees the spin density only along the direction that is being tested, so a tilt of the spins away from that direction has no exchange field.", "The finest k-mesh has 8,192 points. The directions' energies are summed on it by tetrahedra, which have no smearing but converge more slowly with the k-mesh. The density, the spin and orbital moments and the elements' shares have a Gaussian smearing of 0.1 eV. The PAW data and the cutoff, of 561 eV, are the defaults of the DFT code."]}, "run_times": {"this_property": ["r²SCAN single point (4 atoms, 1,024 k-points, spin-polarised): 14 s on 4 vCPUs (Intel Xeon).", "NumPy and SciPy, dipolar sum over the spin density: 1 s on 4 vCPUs (Intel Xeon).", "r²SCAN single point with force-theorem magnetic anisotropy, continued from the converged state (4 atoms, 1,024 k-points, 8,192-point k-mesh for the non-self-consistent bands, spin-polarised): 1.8 min on 4 vCPUs (Intel Xeon).", "Together these used 8.3 vCPU-minutes."]}}